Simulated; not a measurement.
{"property": "formation energy and charge levels of a defect in a 2D semiconductor or insulator", "host": "monolayer SnS₂ (1T)", "formula": "SnS2", "defect": "C on a site of S", "symbol": "C_S", "series": ["Atoms on a site of S, in monolayer SnS₂, with what is put in changing", "Monolayers with C on the site of an anion, with the host changing"], "method": "Plane-wave PAW DFT in our DFT code, on a free-standing monolayer that repeats only in its plane, with no symmetry and no vibrations. r²SCAN+rVV10 made 85 rough relaxations in a cell of 36 sites at one k-point, from different sites, remade bonds, random moves and net spins, and from the lowest neutral shapes among 120 relaxations in the learned potential PET-MAD and in another. r²SCAN+rVV10 relaxed the lowest few at each charge in the main cell of 108 sites at Γ, and HSE06, which has no dispersion here, relaxed the lowest few of those, and each charge's shape at the next. r²SCAN+rVV10 also tried HSE06's lowest. rev-vdW-DF2 relaxed only r²SCAN+rVV10's lowest, or failing that HSE06's. Each of these three functionals has its own lattice, which is held. Forces were brought under 0.025 eV/Å. The charges from −2 to +2 were tried. The screened hybrid is a single point on HSE06's structure. It is r²SCAN with a share of exact exchange that follows the sheet's calculated screening, from 13% at short range to 100% at long range. Spin–orbit coupling is only in the values that name it, which are single points with any moment along the normal. Each listed charge's lowest state in the main cell was tested by our DFT code's search for lower electronic states. A charged cell is corrected to a lone defect by our own form of the dielectric-slab correction (after Komsa and others, Phys. Rev. X 4, 031044), with r²SCAN+rVV10's static polarisabilities and the far atoms' potentials. The large cell has 192 sites.", "lab_check_and_known_error": "This kind missed its lab check for levels, sites and ionisation energies, and passed it for the type of doping. The levels were measured by tunnelling in Mo and W dichalcogenides on substrates, while these sheets are free, and are themselves uncertain by 0.1 to 0.35 eV. With spin–orbit shifts added, HSE06's one-electron levels missed 21 measured depths by 0.30 eV on average (14% of the gap, against a mark of 10%), mostly by being shallower, and ordered 87% of clearly different pairs rightly. Its charge transition levels missed 12 by 0.29 eV (15%), the screened hybrid's by 0.27 (14%), and both ordered only 55% rightly. HSE06 had the measured type of doping in 24 of 26 cases, and the site, shape or spin in 10 of 14, some of them measured on thicker crystals, and two hosts' ionisation energies missed by 3% on average. Before doubtful measurements were set aside those were 25 of 29, 10 of 15 and, for three hosts, 6%. No formation energy was checked against a measurement. In r²SCAN+rVV10, and mostly in Mo and W dichalcogenides, a cell about twice as large moved formation energies and levels by 0.02 eV on average (under 1% of the mean energy or gap), though a shallow carrier's can move by 0.2. In that functional VASP repeated 49 formation energies to 0.02 eV on average (0.7% of their mean size), and 99 levels to under 0.01 eV (0.3% of the gap). In 59 cases from across this kind, a search with three times the starts found an HSE06 state that was over 0.1 eV lower (4% of a typical gap) at 10 of 195 charges, by up to 0.85 eV, though at none in a Mo or W dichalcogenide.", "definitions": "A defect counts as named while its guests stay near their sites and no other atom leaves its own by most of a bond. Other defects of the same atoms, such as swaps, weren't searched in full. Charge transition levels are thermodynamic, between the lowest shapes and spins found at each charge, and include the weakly screened energy of charging a sheet in vacuum. Of the band gaps, only the screened hybrid's and G₀W₀'s have that energy too, so a level just beyond another method's edge (a negative depth) can be inside a free sheet's gap. The screened hybrid's depths can be a few tenths of an eV too large, as its gap is mostly wider than G₀W₀'s and lacks spin–orbit coupling. A substrate or a dielectric would narrow the gap, and make donors and acceptors shallower. A carrier spreads over the cell if its mean weight on the outer half of the atoms is over 60% of that on all. A charge that is only such a carrier isn't counted, and a method that doesn't hold a charge has no value for its levels. A defect that is positive at mid-gap acts as a donor, and one that is negative as an acceptor, while a neutral one may still be a deep trap. There two charges are given where a level lies within 0.1 eV, and a neutral defect's spread carrier counts as given up. The screening length is 2π times the in-plane polarisability. One-electron levels are Kohn–Sham eigenvalues above that method's valence band, aligned by the far atoms with no charge correction. They're among the ten bands on either side of the last filled one, less those that spread over the cell. Without spin or spin–orbit coupling each holds two electrons. HSE06's solid reservoirs have r²SCAN+rVV10's cells, which are scaled to its own minimum unless they hold layers, chains or molecules. In a limit that is rich in one of the host's elements, the monolayer sets the other's, and no further compound is considered. A method in which the monolayer is unstable against its elements has no such limits. Heights count from the bent sheet, and nearest atoms are in Å from the defect's middle, with z along the normal. Moments are Hirshfeld's. A small v is a vacancy.", "notes": ["C_S(+1) is counted, in r²SCAN+rVV10 and the runs that start from it, with another shape. There: One C lies 2.20 Å inwards and 1.32 Å sideways from a site of S, with 1 S at 1.69 Å and 2 Sn at 2.14 Å. From it, that site's other neighbours are 1 Sn at 3.73 Å. Of the host's atoms, these have drawn apart: S–Sn from 2.57 to 3.12 Å and S–Sn from 2.57 to 3.13 Å. The sheet bends by 0.2 Å across the cell.", "At the charge +2 the atoms ended in HSE06 as another defect than when neutral, or didn't settle, so the levels and the stable charges leave it out.", "In HSE06 the level to the charge -2 lies well inside the conduction band, and isn't listed."], "host_values": {"lattice_constants_Å": {"HSE06": [3.66], "r²SCAN+rVV10": [3.655], "rev-vdW-DF2": [3.683]}, "bonds_in_HSE06_Å": {"Sn–S": [2.56]}, "band_gap_eV": {"HSE06": 2.52, "screened hybrid": 3.58, "r²SCAN+rVV10": 1.95, "rev-vdW-DF2": 1.48, "r²SCAN+rVV10 with spin–orbit coupling": 1.96, "G₀W₀ from r²SCAN, on HSE06's structure": 3.38}, "valence_band_from_the_vacuum_eV": {"HSE06": -7.44, "screened hybrid": -8.03, "r²SCAN+rVV10": -7.11, "rev-vdW-DF2": -6.95, "r²SCAN+rVV10 with spin–orbit coupling": -7.11}, "static_screening_length_in_r²SCAN+rVV10_Å": 46.2, "carriers_trapped_by_the_perfect_sheet": {"about": "In the same cells and methods, the sheet with no defect was searched for a pair of holes or of electrons that traps itself, from joined atoms and broken bonds, and in HSE06 for a single carrier, from a few distortions. A positive depth means that they are lower trapped than in the band, and a negative one that the state is metastable. No barrier to trapping was calculated, and none of this was checked against a measurement.", "states": [{"carriers": "two holes", "structure_in_HSE06": "Of the host's atoms, these have drawn together: S–S from 3.66 to 2.11 Å. Of the host's atoms, these have drawn apart: S–Sn from 2.56 to 3.73 Å and S–Sn from 2.56 to 3.74 Å. The sheet bends by 0.2 Å across the cell.", "transition": "(+2/0)", "above_the_valence_band_eV": {"HSE06": 0.08, "screened hybrid": 0.51, "r²SCAN+rVV10": -0.37}}]}, "formation_energy_eV_per_formula_unit": {"HSE06": -1.36, "r²SCAN+rVV10": -1.38, "rev-vdW-DF2": -1.11}}, "formation_energy_when_neutral_eV": {"from graphite and α-S": {"HSE06": 5.0, "r²SCAN+rVV10": 5.06, "rev-vdW-DF2": 4.58, "r²SCAN+rVV10 in the large cell": 5.07}, "on the two limits": "They are lower bounds, since a guest's own compounds with the host's elements may form first, which can raise them by several eV.", "Sn-rich, with C from graphite": {"HSE06": 4.32, "r²SCAN+rVV10": 4.37, "rev-vdW-DF2": 4.02}, "S-rich, with C from graphite": {"HSE06": 5.0, "r²SCAN+rVV10": 5.06, "rev-vdW-DF2": 4.58}}, "charge_with_the_Fermi_level_at_mid_gap": {"HSE06": "+1", "screened hybrid": "+1", "r²SCAN+rVV10": "+1", "rev-vdW-DF2": "+1"}, "charges_stable_within_the_gap": {"HSE06": [1, 0, -1], "screened hybrid": [1, 0, -1]}, "charge_transition_levels": [{"transition": "(+1/0)", "caution": "Some of these results are doubtful; see the notes after them.", "from_the_vacuum_eV": {"HSE06": -5.83, "screened hybrid": -6.0, "r²SCAN+rVV10": -5.94, "rev-vdW-DF2": -6.02, "r²SCAN+rVV10 with spin–orbit coupling": -5.94, "r²SCAN+rVV10 in the large cell": -5.95}, "above_the_valence_band_eV": {"HSE06": 1.61, "screened hybrid": 2.02, "r²SCAN+rVV10": 1.17, "rev-vdW-DF2": 0.93, "r²SCAN+rVV10 with spin–orbit coupling": 1.17, "r²SCAN+rVV10 in the large cell": 1.17}, "below_the_conduction_band_eV": {"HSE06": 0.91, "screened hybrid": 1.56, "r²SCAN+rVV10": 0.78, "rev-vdW-DF2": 0.56, "r²SCAN+rVV10 with spin–orbit coupling": 0.78, "r²SCAN+rVV10 in the large cell": 0.79}, "notes_on_the_results": {"caution": ["At the charge +1, r²SCAN+rVV10 has another shape or spin than HSE06, and rev-vdW-DF2 starts from that. At the charge +1 the same atoms were 0.5 eV lower as another defect, in r²SCAN+rVV10's rough search, which isn't counted."]}}, {"transition": "(0/-1)", "from_the_vacuum_eV": {"HSE06": -5.57, "screened hybrid": -5.83, "r²SCAN+rVV10": -5.75, "rev-vdW-DF2": -5.39, "r²SCAN+rVV10 with spin–orbit coupling": -5.75, "r²SCAN+rVV10 in the large cell": -5.75}, "above_the_valence_band_eV": {"HSE06": 1.87, "screened hybrid": 2.19, "r²SCAN+rVV10": 1.37, "rev-vdW-DF2": 1.55, "r²SCAN+rVV10 with spin–orbit coupling": 1.37, "r²SCAN+rVV10 in the large cell": 1.36}, "below_the_conduction_band_eV": {"HSE06": 0.65, "screened hybrid": 1.39, "r²SCAN+rVV10": 0.59, "rev-vdW-DF2": -0.07, "r²SCAN+rVV10 with spin–orbit coupling": 0.59, "r²SCAN+rVV10 in the large cell": 0.59}}], "agreement_of_the_methods": "HSE06, r²SCAN+rVV10 and rev-vdW-DF2 agree on the sign of the formation energy from the elements, and span 0.48 eV, or 9% of the largest. HSE06, screened hybrid, r²SCAN+rVV10 and rev-vdW-DF2 agree on its charge at mid-gap. From the vacuum, the 4 functionals' (+1/0) levels span 0.19 eV, or 8% of HSE06's gap. From the vacuum, the 4 functionals' (0/-1) levels span 0.44 eV, or 17% of HSE06's gap.", "states": [{"charge": 1, "method": "HSE06", "net_spin_μB": 1, "structure": "One C lies 2.04 Å inwards and 0.97 Å sideways from a site of S, with 2 S at 1.81 Å and 2 Sn at 2.17 and 2.26 Å. From it, that site's other neighbours are 1 Sn at 3.33 Å. Of the host's atoms, these have drawn apart: S–Sn from 2.56 to 3.13 Å and S–Sn from 2.56 to 3.42 Å. The sheet bends by 0.3 Å across the cell.", "largest_moments_μB": ["Sn 0.28", "S 0.15", "S 0.15", "S 0.09", "S 0.09"], "Bader_charges_e": ["C -0.80"], "one_electron_levels_in_the_gap_eV": {"HSE06": ["0.42: up, filled, 78% on S, 14% on Sn, 9% on C", "1.52: up, filled, 65% on S, 34% on Sn", "0.46: down, filled, 78% on S, 13% on Sn, 9% on C", "2.31: down, empty, 64% on S, 36% on Sn"], "r²SCAN+rVV10 with spin–orbit coupling": ["0.56: filled", "0.62: filled", "0.75: filled", "1.77: empty"]}, "charge_correction_eV": 0.63, "nearest_atoms": ["C 0.48 -0.08 -0.62", "S -0.37 1.22 -1.55", "S 1.67 -0.88 -1.73", "Sn 1.72 1.21 0.60", "Sn -0.60 -2.02 -0.17", "Sn -2.63 1.12 -0.50", "S -2.55 -1.13 -1.68", "Sn 3.25 -2.04 -0.08", "S 1.30 -2.96 1.28", "S 3.17 2.14 -1.18", "S -2.40 3.04 1.14", "S -2.32 -2.99 1.37", "S -4.11 0.11 1.23", "S 1.33 3.29 1.70", "S 3.43 -0.09 1.68"], "next_states_found": [{"higher_by_eV": {"HSE06": 0.01}, "net_spin_μB": 1, "structure": "One C lies 2.14 Å inwards and 1.34 Å sideways from a site of S, with 1 S at 1.69 Å and 2 Sn at 2.13 Å. From it, that site's other neighbours are 1 Sn at 3.76 Å. Of the host's atoms, these have drawn apart: S–Sn from 2.56 to 3.11 Å (×2). The sheet bends by 0.2 Å across the cell."}]}, {"charge": 0, "method": "HSE06", "net_spin_μB": 0, "structure": "One C lies 1.46 Å inwards and 0.48 Å sideways from a site of S, with 1 S at 1.87 Å and 3 Sn at 2.15 (×2) and 2.33 Å. The sheet bends by 0.2 Å across the cell.", "Bader_charges_e": ["C -1.02"], "one_electron_levels_in_the_gap_eV": {"HSE06": ["0.05: filled, 92% on S, 7% on Sn", "0.45: filled, 76% on S, 13% on C, 11% on Sn", "0.55: filled, 62% on S, 22% on C, 16% on Sn"], "r²SCAN+rVV10 with spin–orbit coupling": ["0.04 (×2): filled", "0.46 (×2): filled", "0.49 (×2): filled"]}, "nearest_atoms": ["C 0.00 0.24 -0.04", "S 0.00 1.49 -1.43", "Sn -2.07 0.74 0.28", "Sn 2.07 0.74 0.28", "Sn 0.00 -2.03 -0.56", "S 2.15 -1.21 -1.67", "S -2.15 -1.21 -1.67", "S 1.71 -3.21 1.17", "S -1.71 -3.21 1.17", "Sn 0.00 3.81 -0.03", "S -1.85 2.92 1.54", "S 1.85 2.92 1.54", "S -3.81 -0.37 1.59", "S 3.81 -0.37 1.58"], "next_states_found": [{"higher_by_eV": {"HSE06": 0.05}, "net_spin_μB": 0, "structure": "One C lies 2.46 Å inwards and 1.20 Å sideways from a site of S, with 1 S at 1.70 Å and 2 Sn at 2.15 Å. From it, that site's other neighbours are 1 Sn at 3.65 Å. Of the host's atoms, these have drawn apart: S–Sn from 2.56 to 3.08 Å (×2). The sheet bends by 0.2 Å across the cell."}, {"higher_by_eV": {"HSE06": 0.68}, "net_spin_μB": 2, "structure": "One C lies 0.64 Å inwards and 0.09 Å sideways from a site of S, with 3 Sn at 2.17, 2.24 and 2.37 Å."}]}, {"charge": -1, "method": "HSE06", "net_spin_μB": 1, "structure": "One C lies 0.64 Å inwards from a site of S, with 3 Sn at 2.17 Å.", "largest_moments_μB": ["C 0.74"], "Bader_charges_e": ["C -1.08"], "one_electron_levels_in_the_gap_eV": {"HSE06": ["0.08: up, filled, 93% on S, 7% on Sn", "0.32 (×2): up, filled, 71% on S, 20% on C, 9% on Sn", "0.43: up, filled, 54% on C, 40% on S, 6% on Sn", "0.08: down, filled, 93% on S, 7% on Sn", "0.11: down, filled, 92% on S, 8% on Sn", "0.50 (×2): down, filled, 67% on S, 22% on C, 11% on Sn"], "r²SCAN+rVV10 with spin–orbit coupling": ["0.10 (×4): filled", "0.12: filled", "0.34 (×2): filled", "0.49 (×3): filled"]}, "charge_correction_eV": 0.6, "nearest_atoms": ["C 0.00 0.00 0.75", "Sn 0.00 -2.02 -0.07", "Sn -1.75 1.01 -0.05", "Sn 1.75 1.01 -0.06", "S 0.00 2.22 -1.59", "S -1.92 -1.10 -1.60", "S 1.92 -1.10 -1.61", "S 1.81 3.17 1.42", "S -1.81 3.17 1.42", "S 3.64 -0.02 1.41", "S -3.65 -0.02 1.41", "S -1.84 -3.15 1.40", "S 1.84 -3.15 1.40"]}], "lowest_neutral_shapes_of_the_search": [{"method": "r²SCAN+rVV10, roughly, in the small cell", "above_the_lowest_eV": 0.0, "net_spin_μB": 0, "structure": "One C lies 1.45 Å inwards and 0.47 Å sideways from a site of S, with 1 S at 1.89 Å and 3 Sn at 2.14 (×2) and 2.35 Å."}, {"method": "r²SCAN+rVV10, roughly, in the small cell", "above_the_lowest_eV": 0.31, "net_spin_μB": 0, "structure": "One C lies 0.78 Å inwards from a site of S, with 3 Sn at 2.22 Å."}, {"method": "r²SCAN+rVV10, roughly, in the small cell", "above_the_lowest_eV": 0.83, "net_spin_μB": 0, "structure": "One C lies 0.10 Å from the sheet's middle plane, bridging two atoms, with 2 S at 1.82 and 1.86 Å and 2 Sn at 2.12 and 2.22 Å. A site of S is empty, and around it Sn–Sn is 3.71, 3.99 and 4.17 Å, against 3.66 Å in the perfect sheet. Of the host's atoms, these have drawn apart: S–Sn from 2.57 to 3.04 Å. The sheet bends by 0.2 Å across the cell."}], "run_times": ["r²SCAN+rVV10 single point in our DFT code (36 atoms): 12 s on 4 vCPUs (AMD EPYC).", "r²SCAN+rVV10 rough relaxations of the search, up to eight in turn, in our DFT code, 18 runs (36 atoms): 43 to 766 s each on 4 vCPUs (AMD EPYC).", "relaxations with a learned potential, and not DFT (36 atoms): 14 s on one shared H100.", "relaxations with the learned potential PET-MAD, and not DFT (36 atoms): 74 s on 16 vCPUs (Intel Xeon).", "r²SCAN+rVV10 single point in our DFT code, 7 runs (108 atoms): 27 to 96 s each on 16 vCPUs (AMD EPYC).", "r²SCAN+rVV10 relaxation in our DFT code, 11 runs (108 atoms): 50 to 233 s each on 16 vCPUs (AMD EPYC).", "HSE06 single point in our DFT code (108 atoms): 14 s on one H100.", "HSE06 relaxation in our DFT code, 15 runs (108 atoms): 11 to 26 s each on one H200.", "HSE06 search for a lower electronic state in our DFT code, 5 runs (108 atoms): 24 to 31 s each on one H200.", "r²SCAN+rVV10 search for a lower electronic state in our DFT code, 5 runs (108 atoms): 162 to 228 s each on 16 vCPUs (AMD EPYC).", "screened hybrid single point in our DFT code (108 atoms): 26 s on one H200.", "screened hybrid single point with a search for a lower electronic state in our DFT code, 5 runs (108 atoms): 38 to 71 s each on one H200.", "rev-vdW-DF2 single point in our DFT code (108 atoms): 23 s on 16 vCPUs (AMD EPYC).", "rev-vdW-DF2 relaxation with a search for a lower electronic state in our DFT code, 5 runs (108 atoms): 87 to 222 s each on 16 vCPUs (AMD EPYC).", "r²SCAN+rVV10 spin–orbit single point in our DFT code (108 atoms): 13 s on one H200.", "r²SCAN+rVV10 spin–orbit single point with a search for a lower electronic state in our DFT code, 5 runs (108 atoms): 10 to 26 s each on one H200.", "r²SCAN+rVV10 single point in our DFT code (192 atoms): 11 s on one H200.", "r²SCAN+rVV10 relaxation in our DFT code, 5 runs (192 atoms): 14 to 23 s each on one H200.", "HSE06 search for a lower electronic state in our DFT code, 2 runs (108 atoms): 581 to 1,558 s each on 16 vCPUs (AMD EPYC, Intel Xeon)."]}